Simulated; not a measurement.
{"formula": "TlCeP2Se6", "space_group": "P2_1/c", "property": "electric field gradients and quadrupole couplings", "method": {"name": "r²SCAN+rVV10", "program": "dft", "known_error": "In our tests on 74 crystals, none a known magnet or with a U, 83 quadrupole couplings lay typically 10% from the measured ones, but small ones can be far off, and in four salts with nearly degenerate d orbitals Fe's Mössbauer splittings were mostly 1.6 to 3 times too large."}, "notes": ["The gradients are for atoms at rest. Vzz is the tensor's principal value of largest size. A site's number counts its element's sites in the structure's order.", "Spin–orbit coupling is left out, which can move the gradients at and beside Tl and Ce. In our tests it moved some heavy elements' by next to nothing, and Bi's in Bi₂Se₃ by over half.", "We haven't compared a gradient at Tl with measurement, so the known error doesn't cover it.", "The gradients are those of the magnetic state, whose order, uneven filling of the orbitals or slight distortion can give a site a gradient or an asymmetry that the structure's symmetry forbids. Where it makes a site's atoms differ, the largest is given.", "The remaining notes are on the crystal's structure and ground state.", "r²SCAN leaves the 4f electron of trivalent Ce at the Fermi level, which can make an insulator a metal. A partly filled 4f shell has several states in r²SCAN, and a calculation can end in one that is up to 0.1 eV per atom above the lowest.", "r²SCAN+rVV10 can choose the wrong magnetic order, or give one to a crystal that really has none."], "caution": "Some of these results are doubtful; see the notes after them.", "structure": {"cell": {"a": 12.311, "b": 7.741, "c": 11.869, "beta": 109.85}, "sites": [["Tl", "4e", 0.1291, 0.0918, 0.3754], ["Ce", "4e", 0.3481, 0.605, 0.5944], ["P", "4e", 0.2056, 0.6184, 0.2662], ["P", "4e", 0.3213, 0.0982, 0.7541], ["Se", "4e", 0.1041, 0.5179, 0.3687], ["Se", "4e", 0.1237, 0.7109, 0.0826], ["Se", "4e", 0.2094, 0.209, 0.1377], ["Se", "4e", 0.3273, 0.6847, 0.8657], ["Se", "4e", 0.4078, 0.1936, 0.9372], ["Se", "4e", 0.4472, 0.5255, 0.1842]], "relaxed_in": "r²SCAN+rVV10", "starting_structure": "a calculated one from the Materials Project"}, "values": {"sites": {"Tl": {"Vzz_1e21_V_per_m2": 6.3, "asymmetry": 0.36}, "Ce": {"Vzz_1e21_V_per_m2": null}, "P1": {"Vzz_1e21_V_per_m2": -0.65, "asymmetry": 0.91, "Vzz_axis": "towards a neighbouring Se"}, "P2": {"Vzz_1e21_V_per_m2": -0.93, "asymmetry": 0.14, "Vzz_axis": "at 47° to its shortest bond (to Se)"}, "Se1": {"Vzz_1e21_V_per_m2": 41.4, "asymmetry": 0.18}, "Se2": {"Vzz_1e21_V_per_m2": 44.9, "asymmetry": 0.15}, "Se3": {"Vzz_1e21_V_per_m2": 44.8, "asymmetry": 0.1}, "Se4": {"Vzz_1e21_V_per_m2": 40.6, "asymmetry": 0.17}, "Se5": {"Vzz_1e21_V_per_m2": 43.7, "asymmetry": 0.24}, "Se6": {"Vzz_1e21_V_per_m2": 44.4, "asymmetry": 0.26}}}, "ground_state": {"method": "r²SCAN+rVV10", "program": "dft", "energy_above_hull_meV_per_atom": 0, "magnetic_order": "ferromagnetic"}, "notes_on_the_results": {"notes": ["In 10²¹ V/m², Vzz comes out as +3.31 (asymmetry 0.22) at Ce. That isn't given as a value, since the f shell may be partly filled, and this calculation can't be relied on for which of its orbitals are filled.", "By Löwdin's projections, P1's p orbital along the axis of Vzz holds 1.01 electrons, and the two across it 1.01 each on average; P2's p orbital along the axis of Vzz holds 1.04 electrons, and the two across it 0.99 each on average. These counts move charge from anions to cations, so they compare only between sites with like neighbours, and to about 0.03 electron. In our tests an imbalance of under 0.2 electron followed the gradient poorly.", "Where the asymmetry is near 1, Vzz's sign and axis say little.", "The remaining notes are on the crystal's structure and ground state.", "Beside the open 4f shell of trivalent Ce, the gap in r²SCAN+rVV10 usually opens at the 4f levels, and one of this size was typically a third of HSE06's in our tests."]}, "run_times": {"this_property": ["r²SCAN+rVV10 single point with electric field gradients (40 atoms, 36 k-points, spin-polarised): 9.2 min on 32 vCPUs (AMD EPYC).", "r²SCAN+rVV10 single point (40 atoms, 36 k-points, spin-polarised): 8.1 min on 32 vCPUs (AMD EPYC).", "Together these used 9.2 vCPU-hours."]}}